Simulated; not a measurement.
{"formula": "Li2EuGeSe4", "space_group": "I-42m", "property": "Bader charges", "method": {"name": "r²SCAN, with Bader's analysis of the density", "program": "our DFT code", "known_error": "In our tests on over 100 crystals, our DFT code's and VASP's mean charges of an element differed by 0.01 e in the median, and by about 0.3 e at most, in perchlorates, where our DFT code's match a calculation with all the electrons."}, "notes": ["A Bader charge is not an oxidation state: in a salt it's usually smaller, and in an alloy it also counts how the atoms share the space.", "Our own script averages the atoms' charges, and gives any maximum of the density on a bond between two like atoms of a non-metal or metalloid to those atoms.", "The remaining notes are on the crystal's structure and ground state.", "r²SCAN can make the volume of a compound of divalent Eu 5% too small.", "r²SCAN puts europium's filled 4f states too high, so the real gap may be much wider than r²SCAN's.", "r²SCAN can choose the wrong magnetic order, or give one to a crystal that really has none."], "structure": {"cell": {"a": 6.899, "c": 7.979}, "sites": [["Li", "4d", 0, 0.5, 0.25], ["Eu", "2a", 0, 0, 0], ["Ge", "2b", 0, 0, 0.5], ["Se", "8i", 0.199, 0.199, 0.3319]], "relaxed_in": "r²SCAN", "starting_structure": "a calculated one, made by putting other elements into a structure from the Materials Project or the Crystallography Open Database and relaxing it with the learned potential PET-OMat"}, "values": {"mean_charges_e": {"Li": 0.89, "Eu": 1.51, "Ge": 1.05, "Se": -1.08}, "mean_basin_volumes_Å3": {"Li": 4.0, "Eu": 21.8, "Ge": 14.7, "Se": 36.3}}, "ground_state": {"method": "r²SCAN", "program": "our DFT code", "energy_above_hull_meV_per_atom": 0, "magnetic_order": "antiferromagnetic"}, "run_times": {"this_property": ["Our DFT code, r²SCAN single point with Bader charges (16 atoms, 96 k-points, spin-polarised): 97 s on 4 vCPUs (Intel Xeon)."]}}